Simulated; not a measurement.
{"material": "an amorphous solid of 80.5% In₂O₃, 16.5% SnO₂, 3.1% ZnO by moles", "nominal_atomic_percent": {"In": 35.14, "O": 60.58, "Sn": 3.6, "Zn": 0.67}, "how_its_cells_were_made": "The learned potential PET-MAD-S 1.6 cooled 6 melts of about 101 atoms (starting temperature 3200 to 3500 K) at 70 to 670 K/ps, with its pressure corrected to DFT's, to 45% of their starting temperature, and then to 300 K in a few ps. VASP, in r²SCAN+rVV10 without spin, then relaxed each glass's atoms and volume at 0 K. Springs kept the hot anions from pairing. So fast a quench leaves more disorder than a real glass has, and the composition may really crystallise or unmix.", "cell": "Number 2 of 6. One cell's values scatter about the glass's.", "atoms_in_the_cell": {"In": 36, "O": 61, "Sn": 3, "Zn": 1}, "structure": {"method": "A learned potential's quench, last relaxed in r²SCAN+rVV10 by our DFT code.", "cubic_cell_side_angstrom": 11.029, "positions_angstrom": {"In": [[6.53, 8.44, 10.76], [3.15, 1.88, 6.11], [8.76, 2.51, 4.06], [5.55, 2.71, 4.06], [2.61, 8.49, 4.89], [3.43, 0.08, 3.11], [7.01, 2.0, 7.33], [1.2, 0.13, 0.17], [5.37, 7.45, 6.1], [4.39, 0.01, 0.01], [8.55, 6.29, 5.68], [0.68, 2.87, 2.78], [10.53, 1.42, 6.68], [6.89, 2.85, 10.6], [8.43, 8.17, 8.37], [5.27, 5.55, 0.89], [3.99, 2.45, 9.14], [7.97, 4.89, 2.57], [5.6, 10.24, 8.06], [0.33, 4.73, 5.42], [3.04, 5.34, 3.64], [9.13, 5.71, 10.92], [4.09, 7.64, 8.98], [2.27, 10.26, 7.69], [0.46, 8.25, 9.92], [0.06, 6.91, 3.03], [10.39, 4.75, 8.31], [9.36, 8.6, 1.35], [6.5, 5.53, 8.19], [3.32, 3.09, 1.22], [8.0, 10.05, 5.28], [2.98, 4.83, 7.18], [1.77, 5.23, 10.61], [7.32, 0.56, 1.89], [10.2, 2.51, 0.3], [2.67, 8.0, 1.25]], "O": [[8.3, 1.29, 0.13], [3.66, 6.62, 5.19], [2.58, 2.01, 2.78], [7.1, 2.64, 2.63], [2.11, 7.34, 3.19], [4.04, 8.91, 7.15], [3.14, 5.49, 1.26], [4.41, 1.12, 4.69], [7.36, 4.7, 0.56], [5.76, 6.53, 10.08], [2.94, 1.48, 10.79], [4.26, 9.2, 3.72], [6.36, 6.32, 2.62], [6.62, 5.77, 6.07], [8.52, 0.3, 3.58], [2.48, 7.23, 10.19], [0.93, 4.89, 3.4], [9.33, 6.46, 1.89], [0.11, 0.85, 1.9], [1.14, 3.52, 0.72], [2.56, 4.03, 9.13], [7.25, 9.29, 1.64], [3.89, 0.56, 7.88], [10.16, 9.0, 3.23], [6.73, 0.04, 6.58], [10.09, 10.59, 5.62], [10.98, 6.14, 9.9], [8.76, 8.34, 6.29], [0.54, 7.8, 1.01], [6.73, 8.45, 4.64], [10.22, 9.94, 0.06], [4.49, 6.07, 7.74], [4.82, 7.93, 1.18], [4.87, 9.41, 9.89], [10.22, 9.29, 8.49], [2.39, 3.84, 5.38], [1.43, 8.72, 6.58], [7.56, 9.94, 9.45], [1.7, 10.37, 4.13], [8.49, 7.64, 10.54], [4.45, 3.15, 7.18], [10.18, 3.48, 6.66], [6.38, 8.04, 7.93], [10.91, 1.18, 9.89], [8.92, 4.66, 4.38], [4.54, 4.09, 2.92], [7.15, 2.61, 5.39], [8.69, 6.04, 7.97], [5.26, 0.48, 1.84], [8.9, 1.14, 7.98], [1.81, 9.84, 9.64], [0.99, 5.54, 7.25], [10.57, 6.73, 5.08], [10.76, 1.86, 4.46], [6.9, 3.56, 8.65], [2.78, 10.14, 1.24], [1.46, 1.03, 6.92], [9.67, 3.32, 2.16], [5.72, 1.22, 9.71], [4.9, 3.6, 10.98], [9.47, 3.88, 9.98]], "Sn": [[9.29, 10.98, 9.59], [5.85, 8.27, 2.88], [10.82, 10.86, 3.69]], "Zn": [[10.64, 8.69, 6.3]]}}, "density": {"method": "The volume that VASP's r²SCAN+rVV10 gave after the learned potential's quench.", "known_error": "It was 4% from the measured density (root mean square) in 45 oxide glasses and dense films.", "g_per_cm3": 6.85}, "thermal_conductivity": {"method": "Calculated by the harmonic theory of Allen and Feldman, in r²SCAN+rVV10 without spin, by our plane-wave PAW DFT code. That relaxed the cell's atoms again at its volume, to 0.003 eV/Å, and found its force constants by perturbation theory, at 500 eV and Γ. They were interpolated to 4×4×4 wavevectors, with the long-ranged forces of the Born charges. A mode's diffusivity sums its couplings to the others by the heat flux, and we gave that sum's delta function a Gaussian's standard deviation of 0.99 meV, which is four spacings of the lower half of the modes. The modes have Bose–Einstein statistics, and the structure is frozen at every temperature. Anharmonicity, the long free paths of sound waves, any electrons' heat and a film's interfaces are left out.", "known_error": "It usually reads low, and it failed its check on films. For about 55 bulk oxide glasses at room temperature, it gave a median 0.8 of the measured value, and 0.65 to 1.1 for eight in ten. About a quarter of those were measured as diffusivities, which we multiplied by our own heat capacities. For 19 oxide and nitride films the median was 0.8 too, but that range was 0.5 to 1.6, and it predicted the changes between one laboratory's films no better than assuming none. In–Zn and In–Ga–Zn oxides read 0.45 to 0.75, and no oxide of Hf or Zr could be checked. Other temperatures are nearly unchecked, and the cold values can be much lower still, as Si₃N₄'s was at 100 K.", "at_300_k_w_per_m_k": 0.8, "along_x_y_and_z_at_300_k_w_per_m_k": [0.801, 0.801, 0.796], "by_temperature_w_per_m_k": {"100 K": 0.444, "150 K": 0.585, "200 K": 0.685, "250 K": 0.753, "300 K": 0.8, "400 K": 0.855, "500 K": 0.885, "600 K": 0.903}}, "dielectric_response": {"method": "Perturbation theory in r²SCAN+rVV10 by our DFT code, on a shifted 2×2×2 mesh, with the ions' part from the harmonic modes at Γ. One soft mode can dominate that part in a cell.", "known_error": "These weren't themselves checked against measurements. In 356 oxide cells both constants were a median 2% above those of a method in VASP, whose static constant erred by about 25% against measured oxides. That one was 1.6 to 1.8 times too high for five of nine films with much La or Zr, and only 0.4 to 0.6 of the four highest measured constants, those of Nb₂O₅, SrTa₂O₆, LaLuO₃ and a bismuth borate.", "electronic_dielectric_constant": 4.61, "static_dielectric_constant": 16.4, "mean_born_charges_e": {"In": 3.27, "O": -2.16, "Sn": 3.99, "Zn": 2.21}}, "notes_on_the_results": {"remarks": ["1 of the 6 melts showed Bragg peaks at first, and ended amorphous only when cooled again, faster."]}, "run_times": ["r²SCAN+rVV10 relaxation, perturbation theory with a field and Allen–Feldman sums in our DFT code (101 atoms): 722 s on 16 vCPUs (AMD EPYC)."]}